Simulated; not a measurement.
{"formula": "LiH2PO4", "space_group": "Pna2_1", "property": "band gap under pressure", "method": {"name": "r²SCAN, from cells of slightly less and more volume with the shape and atoms relaxed, at 0 K", "program": "dft", "known_error": "In our tests of r²SCAN on nine mostly stiff crystals without moments, the gap's dE/d ln V was on average 1.0 eV from the measured one and its dE/dP 7 meV per GPa, though a soft crystal's error per GPa can be many times that."}, "notes": ["The remaining notes are on the crystal's structure and ground state.", "The gap in r²SCAN is typically 20 to 30% too narrow, by our tests."], "values": {"gap_slope_with_pressure_meV_per_GPa": 96.0, "gap_slope_with_log_volume_eV": -3.24, "least_direct_gap_slope_with_log_volume_eV": -3.24, "hydrostatic_bulk_modulus_GPa": 33.7}, "structure": {"cell": {"a": 6.249, "b": 7.606, "c": 6.862}, "sites": [["Li", "4a", 0.0128, 0.2299, 0], ["H", "4a", -0.0217, 0.1055, 0.5627], ["H", "4a", 0.0452, 0.6415, 0.8859], ["P", "4a", 0.2022, 0.571, 0.1732], ["O", "4a", 0.0667, 0.4087, 0.1936], ["O", "4a", 0.0695, 0.004, 0.5994], ["O", "4a", 0.1154, 0.6951, 0.0057], ["O", "4a", 0.2293, 0.6854, 0.3495]], "relaxed_in": "r²SCAN", "starting_structure": "a measured one from the Crystallography Open Database"}, "ground_state": {"method": "r²SCAN", "program": "dft", "energy_above_hull_meV_per_atom": 0, "band_gap_eV": 6.35, "magnetic_order": "none"}, "notes_on_the_results": {"notes": ["With 2% less and more volume (steps of 0.02 in ln V), and the shape and atoms relaxed, the pressure changes by +0.70 and −0.65 GPa, which is a bulk modulus of 33.7 GPa. Each 1% of volume changes a by 0.46%, b by 0.31% and c by 0.23%.", "The r²SCAN gap changes by +65 meV when squeezed and by −64 meV when stretched, so dE/d ln V is −3.24 eV and dE/dP is 96.0 meV per GPa.", "The gap stays direct, so the least direct gap has nearly the same slope."]}, "run_times": {"this_property": ["r²SCAN relaxation in a fixed cell, 6 runs (32 atoms, 120 k-points): from 17 s (2 steps) to 43 s (6 steps) on 16 vCPUs (AMD EPYC), summing to 3.2 min.", "r²SCAN single point with band energies, 3 runs (32 atoms, 36 k-points): from 14 s (bands at 46 k-points) to 20 s (bands at 47 k-points) on 16 vCPUs (AMD EPYC), summing to 49 s.", "Together these used 64 vCPU-minutes."]}}